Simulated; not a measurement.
{"formula": "Bi3GaS6", "space_group": "Cmc2_1", "property": "Raman spectrum", "method": {"name": "harmonic modes at Γ, from force constants by displacements in r²SCAN+rVV10, and Born charges and Raman tensors by perturbation theory in r²SCAN, with Placzek's formula for a powder's areas at 532 nm and 300 K, off resonance", "program": "The DFT code, with our own scripts for the modes, their symmetries and their areas", "known_error": "In our tests on 40 insulators, half of 110 measured Raman lines were met within 1.4%, and nine in ten within 7%; the line of largest area was the one that is measured strongest in 8 of 10 crystals (whose spectra we took from memory), and no efficiency was set against a measured one."}, "notes": ["Strongest means of largest area. Widths aren't calculated, and a narrow line may stand taller.", "Only a few kinds of bond are examined in naming a mode's motion, so it may also stretch others.", "The vibrations are calculated without spin–orbit coupling, which can shift them with such heavy atoms.", "Stability away from Γ wasn't calculated.", "The remaining notes are on the crystal's structure and ground state.", "Without spin–orbit coupling, the gap in r²SCAN+rVV10 of a compound of Pb, Bi or Po can be far wider than the real one, as it is in PbTe and Bi₂Te₃.", "With spin–orbit coupling a gap in r²SCAN+rVV10 is usually too narrow, so it needn't be nearer the real one than the gap without."], "caution": "Some of these results are doubtful; see the notes after them.", "values": {"lines_allowed_by_symmetry": 57, "strongest_line_cm-1": 196, "strongest_line_percent_of_area": 14, "strongest_line_efficiency_1e-9_per_cm_per_sr": 1800, "total_efficiency_1e-9_per_cm_per_sr": 13000, "lines": [{"frequency_cm-1": 27, "symmetry": "A2", "area_percent_of_strongest": null, "kinetic_energy_and_motion": "Bi 97%"}, {"frequency_cm-1": 34, "symmetry": "B2", "area_percent_of_strongest": null, "kinetic_energy_and_motion": "Bi 93%"}, {"frequency_cm-1": 34, "symmetry": "B1", "area_percent_of_strongest": null, "kinetic_energy_and_motion": "Bi 98%"}, {"frequency_cm-1": 37, "symmetry": "A2", "area_percent_of_strongest": null, "kinetic_energy_and_motion": "Bi 97%"}, {"frequency_cm-1": 38, "symmetry": "A1", "area_percent_of_strongest": null, "kinetic_energy_and_motion": "Bi 97%"}, {"frequency_cm-1": 44, "symmetry": "A1", "area_percent_of_strongest": null, "kinetic_energy_and_motion": "Bi 94%"}, {"frequency_cm-1": 54, "symmetry": "B2", "area_percent_of_strongest": 11, "kinetic_energy_and_motion": "Bi 87%"}, {"frequency_cm-1": 57, "symmetry": "B1", "area_percent_of_strongest": 8, "kinetic_energy_and_motion": "Bi 89%"}, {"frequency_cm-1": 63, "symmetry": "A2", "area_percent_of_strongest": 5, "kinetic_energy_and_motion": "Bi 78%, Ga 16%"}, {"frequency_cm-1": 66, "symmetry": "B1", "area_percent_of_strongest": 3, "kinetic_energy_and_motion": "S 44%, Bi 31%, Ga 25%; shifts GaS₄ groups"}, {"frequency_cm-1": 70, "symmetry": "A2", "area_percent_of_strongest": 3, "kinetic_energy_and_motion": "Bi 96%"}, {"frequency_cm-1": 73, "symmetry": "A1", "area_percent_of_strongest": 25, "kinetic_energy_and_motion": "Bi 56%, Ga 26%, S 18%"}, {"frequency_cm-1": 82, "symmetry": "B2", "area_percent_of_strongest": 8, "kinetic_energy_and_motion": "Bi 73%"}, {"frequency_cm-1": 86, "symmetry": "B2", "area_percent_of_strongest": 19, "kinetic_energy_and_motion": "Bi 58%, S 26%, Ga 16%"}, {"frequency_cm-1": 92, "symmetry": "B2", "area_percent_of_strongest": 9, "kinetic_energy_and_motion": "Bi 51%, Ga 28%, S 20%"}, {"frequency_cm-1": 96, "symmetry": "A1", "area_percent_of_strongest": 23, "kinetic_energy_and_motion": "S 40%, Bi 36%, Ga 25%; shifts GaS₄ groups"}, {"frequency_cm-1": 101, "symmetry": "A2", "area_percent_of_strongest": 46, "kinetic_energy_and_motion": "Ga 42%, S 36%, Bi 22%; shifts GaS₄ groups"}, {"frequency_cm-1": 110, "symmetry": "B1", "area_percent_of_strongest": 7, "kinetic_energy_and_motion": "Bi 66%, S 33%"}, {"frequency_cm-1": 111, "symmetry": "A1", "area_percent_of_strongest": 8, "kinetic_energy_and_motion": "Bi 52%, S 31%, Ga 17%"}, {"frequency_cm-1": 120, "symmetry": "B1", "area_percent_of_strongest": 15, "kinetic_energy_and_motion": "S 74%, Bi 26%; stretches Bi–S"}, {"frequency_cm-1": 123, "symmetry": "A1", "area_percent_of_strongest": 20, "kinetic_energy_and_motion": "Bi 69%, S 22%"}, {"frequency_cm-1": 139, "symmetry": "B1", "area_percent_of_strongest": 3, "kinetic_energy_and_motion": "S 74%, Ga 18%"}, {"frequency_cm-1": 142, "symmetry": "B2", "area_percent_of_strongest": 3, "kinetic_energy_and_motion": "Bi 46%, S 30%, Ga 25%"}, {"frequency_cm-1": 147, "symmetry": "A2", "area_percent_of_strongest": 11, "kinetic_energy_and_motion": "S 98%; turns GaS₄ groups"}, {"frequency_cm-1": 150, "symmetry": "A1", "area_percent_of_strongest": 18, "kinetic_energy_and_motion": "S 76%, Ga 20%; stretches Bi–S"}, {"frequency_cm-1": 151, "symmetry": "B2", "area_percent_of_strongest": 23, "kinetic_energy_and_motion": "S 87%; turns GaS₄ groups"}, {"frequency_cm-1": 158, "symmetry": "B2", "area_percent_of_strongest": 14, "kinetic_energy_and_motion": "S 86%; stretches Bi–S"}, {"frequency_cm-1": 163, "symmetry": "A1", "area_percent_of_strongest": 38, "kinetic_energy_and_motion": "S 85%; stretches Bi–S"}, {"frequency_cm-1": 163, "symmetry": "A2", "area_percent_of_strongest": "<1", "kinetic_energy_and_motion": "S 96%; stretches Bi–S"}, {"frequency_cm-1": 166, "symmetry": "A2", "area_percent_of_strongest": 5, "kinetic_energy_and_motion": "S 96%; stretches Bi–S"}, {"frequency_cm-1": 172, "symmetry": "B1", "area_percent_of_strongest": 5, "kinetic_energy_and_motion": "S 83%; bends GaS₄ groups"}, {"frequency_cm-1": 175, "symmetry": "A1", "area_percent_of_strongest": 6, "kinetic_energy_and_motion": "S 81%; stretches Bi–S"}, {"frequency_cm-1": 177, "symmetry": "A2", "area_percent_of_strongest": 7, "kinetic_energy_and_motion": "S 93%; stretches Bi–S"}, {"frequency_cm-1": 184, "symmetry": "B1", "area_percent_of_strongest": 2, "kinetic_energy_and_motion": "S 96%; turns GaS₄ groups"}, {"frequency_cm-1": 184, "symmetry": "B2", "area_percent_of_strongest": 6, "kinetic_energy_and_motion": "S 86%; stretches Bi–S"}, {"frequency_cm-1": 194, "symmetry": "B2", "area_percent_of_strongest": 27, "kinetic_energy_and_motion": "S 93%; stretches Bi–S"}, {"frequency_cm-1": 196, "symmetry": "A1", "area_percent_of_strongest": 100, "kinetic_energy_and_motion": "S 97%; stretches Bi–S"}, {"frequency_cm-1": 198, "symmetry": "A1", "area_percent_of_strongest": 67, "kinetic_energy_and_motion": "S 95%; stretches Bi–S"}, {"frequency_cm-1": 205, "symmetry": "B1", "area_percent_of_strongest": 24, "kinetic_energy_and_motion": "S 99%; stretches Bi–S"}, {"frequency_cm-1": 217, "symmetry": "A2", "area_percent_of_strongest": "<1", "kinetic_energy_and_motion": "S 100%; stretches Bi–S"}, {"frequency_cm-1": 222, "symmetry": "A2", "area_percent_of_strongest": 3, "kinetic_energy_and_motion": "S 93%; stretches Bi–S"}, {"frequency_cm-1": 228, "symmetry": "B2", "area_percent_of_strongest": 9, "kinetic_energy_and_motion": "S 94%; stretches Bi–S"}, {"frequency_cm-1": 230, "symmetry": "A1", "area_percent_of_strongest": 6, "kinetic_energy_and_motion": "S 84%, Ga 16%; bends GaS₄ groups"}, {"frequency_cm-1": 236, "symmetry": "B1", "area_percent_of_strongest": 3, "kinetic_energy_and_motion": "S 98%; stretches Bi–S"}, {"frequency_cm-1": 255, "symmetry": "B1", "area_percent_of_strongest": 1, "kinetic_energy_and_motion": "S 90%; stretches Bi–S"}, {"frequency_cm-1": 260, "symmetry": "B2", "area_percent_of_strongest": 7, "kinetic_energy_and_motion": "S 90%; bends GaS₄ groups"}, {"frequency_cm-1": 285, "symmetry": "A1", "area_percent_of_strongest": 3, "kinetic_energy_and_motion": "S 97%; stretches Bi–S"}, {"frequency_cm-1": 292, "symmetry": "A2", "area_percent_of_strongest": 7, "kinetic_energy_and_motion": "S 98%; stretches Bi–S"}, {"frequency_cm-1": 302, "symmetry": "B2", "area_percent_of_strongest": "<1", "kinetic_energy_and_motion": "S 95%; stretches Bi–S"}, {"frequency_cm-1": 318, "symmetry": "A1", "area_percent_of_strongest": 5, "kinetic_energy_and_motion": "S 74%, Ga 25%; stretches Ga–S antisymmetrically"}, {"frequency_cm-1": 322, "symmetry": "B2", "area_percent_of_strongest": 21, "kinetic_energy_and_motion": "S 77%, Ga 23%; stretches Ga–S antisymmetrically"}, {"frequency_cm-1": 324, "symmetry": "A2", "area_percent_of_strongest": "<1", "kinetic_energy_and_motion": "S 76%, Ga 24%; stretches Ga–S antisymmetrically"}, {"frequency_cm-1": 324, "symmetry": "B1", "area_percent_of_strongest": 11, "kinetic_energy_and_motion": "S 81%, Ga 19%; stretches Ga–S antisymmetrically"}, {"frequency_cm-1": 332, "symmetry": "A1", "area_percent_of_strongest": 17, "kinetic_energy_and_motion": "S 98%; stretches Ga–S symmetrically"}, {"frequency_cm-1": 334, "symmetry": "B2", "area_percent_of_strongest": 3, "kinetic_energy_and_motion": "S 98%; stretches Ga–S"}, {"frequency_cm-1": 360, "symmetry": "A1", "area_percent_of_strongest": 32, "kinetic_energy_and_motion": "S 71%, Ga 28%; stretches Ga–S antisymmetrically"}, {"frequency_cm-1": 360, "symmetry": "B2", "area_percent_of_strongest": 4, "kinetic_energy_and_motion": "S 74%, Ga 26%; stretches Ga–S antisymmetrically"}], "optical_modes_by_where_symmetry_allows_them": {"Raman": "13A2", "Raman and infrared": "16A1 + 12B1 + 16B2"}, "mean_electronic_permittivity": 11.01}, "structure": {"cell": {"a": 10.984, "b": 13.597, "c": 6.538}, "sites": [["Bi", "4a", 0, 0.1019, 0], ["Bi", "8b", 0.1861, 0.3959, 0.0706], ["Ga", "4a", 0, 0.3022, 0.6146], ["S", "4a", 0, 0.2798, 0.2744], ["S", "4a", 0, 0.4553, 0.7572], ["S", "8b", 0.1608, 0.028, 0.2877], ["S", "8b", 0.1639, 0.2353, 0.7826]], "relaxed_in": "r²SCAN+rVV10", "starting_structure": "a calculated one from the Alexandria database"}, "ground_state": {"method": "r²SCAN+rVV10", "program": "dft", "energy_above_hull_meV_per_atom": 34, "magnetic_order": "none"}, "notes_on_the_results": {"notes": ["Its lines under 50 cm⁻¹ aren't counted among the strongest, in the shares or in the efficiencies. They lie close to the laser's own line, and their areas go nearly as the inverse square of an unsure frequency. As calculated, and in percent of the strongest line above 50 cm⁻¹, those areas are 69 at 27, 213 at 34, 202 at 34, 66 at 37, 331 at 38 and 107 at 44 cm⁻¹.", "The line at 198 cm⁻¹ is 67% as strong as the strongest, so the calculation's error could make them change places.", "A spectrum might not resolve the strongest and the line at 194.0 cm⁻¹. As one line, they would have an efficiency of 2279 × 10⁻⁹ per cm and steradian, but only vibrations that symmetry makes equal count as one line here.", "In the vibration at 196 cm⁻¹, with the largest move of an atom taken as 0.1 Å, the first-order changes of length include −0.04 to +0.10 Å for Bi–S (2.71 to 3.12 Å long, and changing most at 2.84).", "For the three strongest lines above 50 cm⁻¹, the sites with at least 15% of the kinetic energy are: S3 (70%) and S2 (19%) in the A1 line at 196 cm⁻¹; S1 (63%) and S4 (29%) in the A1 line at 198 cm⁻¹; Ga (42%), S4 (23%) and Bi2 (21%) in the A2 line at 101 cm⁻¹. An element's sites are numbered in the structure's order.", "With a least direct gap of only 1.90 eV in r²SCAN+rVV10, the Raman strengths are rough, and in our test a gap of 1.2 eV gave ZnO the wrong strongest line. They grow fast as a gap narrows, so any error in the gap shows in them, and a laser of 2.33 eV that is near the real gap, or above it, gives other strengths, by resonance.", "Polar modes are given at their transverse frequencies, with only the Raman area that is scattered within about 15 cm⁻¹ of those. Their longitudinal and oblique waves scatter at other frequencies, up to 373 cm⁻¹, and are left out of the lines, the total and the shares."]}, "run_times": {"this_property": ["r²SCAN+rVV10 finite-difference Γ-point phonons with their ground state (20 atoms, 36 k-points): 6.3 min on 16 vCPUs (Intel Xeon).", "r²SCAN DFPT permittivity and Born charges with their ground state (20 atoms, 36 k-points, further k-points of its own for the field's response): 52 s on 16 vCPUs (AMD EPYC).", "r²SCAN DFPT Raman tensors and χ⁽²⁾ with their ground state (20 atoms, 36 k-points, 150-point k-mesh for the density and further k-points of its own for the field's response): 17 min on 16 vCPUs (Intel Xeon).", "Together these used 6.3 vCPU-hours."]}}